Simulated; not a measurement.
{"defect": "interstitial O", "place": "5.0 Å into the amorphous SiO₂ from interface 2, the C face, (000-1), of 4H-SiC under SiO₂", "stack": "SiO₂ on the polar faces of 4H-SiC", "series": ["interstitial O in a stack of SiO₂ on the polar faces of 4H-SiC, by its depth at interface 1, the Si face, (0001), of 4H-SiC under SiO₂"], "model": "The clean cell has 282 atoms and is 11.1 × 11.1 Å in the plane. It repeats 15 Å of 4H-SiC and 11 Å of amorphous SiO₂, with no vacuum. In the plane the 4H-SiC has r²SCAN's lattice constant (a = 3.078 Å). The film is one small, fully bonded network of about 2.2 g/cm³, which stands in for the glass. Interface 1 has 11 Si–O bonds to the film, with one C adatom on three Si. Interface 2 has eight C–Si and three C–O bonds to the film. The cell is one of 48 networks that were annealed by switching bonds under a model of springs, with eight H atoms on chosen sorts of site. The learned potential PET-MAD relaxed the lowest, and r²SCAN chose among eight for a low energy, a clean gap, a small field in the channel and a usual density. The cell was aged until 47 anneals and pushes with PET-MAD proposed nothing that r²SCAN put 0.01 eV lower. r²SCAN then relaxed its atoms and its period. A real interface has many local structures, and this is only one.", "method": "Plane-wave PAW DFT in our DFT code, with waves that fade out about a cutoff of 510 eV and end at 561, the one k-point (¼, ¼, ¼) and 0.01 eV of Gaussian smearing. The meta-GGA r²SCAN and the screened hybrid HSE06 each relaxed all the atoms, at a fixed lattice. The learned potential PET-MAD, which knows no charge, relaxed 76 starts near this site and proposed 23 forms. Rough neutral single points, and then the relaxed states' orbitals, suggested which charges could be stable with the Fermi level between about -1.6 and 4.7 eV on HSE06's scale below. No charge past ±4 was tried, nor past ±2 in a cell that differs from the clean one only by an O atom or an added H. r²SCAN relaxed the likeliest forms, and some that were built by rule, with the charge +1, 0, −1 or −2. In each charge that it held, it also relaxed any new form among the lowest two that another learned potential found from those forms and 32 or more distortions. That search had two rounds, whose starts and forms are counted together, repeats included. The second had more and other distortions, and handed up to twice as many forms to r²SCAN. In the end, in the model of the images, one Gaussian and its dipole were replaced, unless that gave a lower energy, by three Gaussian charges of either sign, at the defect's centre and 4 Å above and below it, which add up to its own and are fitted to the far atoms' potential. The forms were then ranked again. HSE06 relaxed the lowest of them and further starts, with the charge +1, 0, −1 or −2. Each charge's lowest state was then solved again, in every functional, with a free spin and a search for lower electronic states. A charge counts only if it stays at the defect. Its periodic images are removed by this study's own solution of Komsa and Pasquarello's model, with a Gaussian charge and a fitted dipole between layers of calculated permittivity, lined up at the far atoms. As a check, HSE06 relaxed each state again in a cell of twice the area, without that search. A layer's band edges are calculated apart, in the same functional on a k-mesh, and lined up by the potential at its inner atoms. They are the bulk material's, and lack a thin layer's confinement, though a monolayer's are those of the lone sheet. A crystal's have r²SCAN's shift from spin–orbit coupling, which nothing else has, and a glass's lie in the tails of its bands. No energy has vibrations or temperature.", "known_errors": "Against 10 measured levels of dangling bonds at Si and SiC under SiO₂, HSE06 was 0.58 eV off on average (28% of the gap). That failed our check, as it did no better between like cases than predicting no change. On Si its +1/0 levels were on average 0.31 eV too low (28%), and its 0/−1 levels 0.13 eV too high (12%). On SiC those of a C adatom over a second-layer C, which may not be the measured centre, were 2.01 eV too high (62%). On the hollow site, which was tried afterwards, its +1/0 level was 0.43 eV too low (13%), and its 0/−1 level 0.92 eV too high (28%). Against 46 measured levels of main-group defects in bulk crystals, placed in the middle of such stacks' channels, HSE06 gave a value for 43, and was 0.13 eV off on average (7% of the gap). That missed our marks, but beat predicting no change between like cases. Against 24 measured levels of transition metals placed likewise, HSE06 was 0.18 eV off on average (13% of the gap). That passed our check. Against 9 measured levels in insulators, which are less surely assigned, HSE06 gave a value for 7, and was 0.54 eV off on average (8% of the insulator's calculated gap), mostly too low. That missed our marks, but beat predicting no change between like cases. Against 36 measured valence offsets at insulators, HSE06 was 0.73 eV off on average (36% of their size), mostly too low. That missed our marks, but beat predicting no change between like cases. HSE06's isotropic hyperfine couplings were a median of 22% from 9 measured ones. That missed our marks, but beat predicting no change between like cases. This stack's HSE06 barrier for holes from 4H-SiC into amorphous SiO₂, at its (0001) face, is 0.64 eV (23%) under the median of 4 laboratories' measurements, which span 1.1 eV. This stack's HSE06 barrier for electrons from the valence edge of 4H-SiC into amorphous SiO₂, at its (0001) face, is 0.72 eV (12%) under one laboratory's measurement. A 4×4 k-mesh moved r²SCAN's formation energies of seven defects by up to 0.03 eV (about 1%) in a stack on Si that is 12 Å wide, and a Si vacancy's by 0.18 eV (about 5%) in one of 11 Å. The search for forms had one round unless the method says two, and it can miss a lower one, above all in a glass. After one round, a harder search put some charge over 0.1 eV lower in r²SCAN in 18 of 70 random defects, by 0.55 eV on average (19% of those formation energies) and up to 1.3. After two, a third round did so in 8 of 50 others, by 0.47 eV on average (23% of those formation energies) and up to 1.0. A state with fewer than two unpaired electrons had our DFT code's light search for lower electronic states, and its standard one lowered none of 180 such states. In 139 defects, VASP's r²SCAN levels on the same structures differed by 0.02 eV on average (0.8% of the first layer's HSE06 gap).", "notes": ["In HSE06 these atoms have left their sites in the clean stack, by up to 1.6 Å: in charge −2, O239. The energies and levels of such a charge include that rearrangement.", "In HSE06's charge −2 the added atom has displaced one of the stack's own, which leaves O221 as the interstitial. The place given is that one's, but the near atoms are centred on the added atom.", "The defect may have further levels in its own layer's wider gap, since a charge whose orbital lies in the bands of 4H-SiC can't be kept on it here.", "In charge −1 it lies 5.3 Å into the amorphous SiO₂ from interface 1, the Si face, (0001), of 4H-SiC under SiO₂.", "In charge −2 it lies 2.7 Å into the amorphous SiO₂ from interface 1, the Si face, (0001), of 4H-SiC under SiO₂."], "conventions": "Edges, levels and orbitals count from each functional's own valence edge of 4H-SiC, where that layer comes nearest to the defect. A formation energy has the Fermi level there, and exchanges atoms with O₂ molecules. Atoms keep their numbers in the clean stack. The near atoms' places count from the defect's centre, with z across the layers. Each is at its periodic image nearest that, so a bond may cross the cell's edge. An IAO charge is an atom's charge in our DFT code's intrinsic atomic orbitals. A distortion includes any shift of whole layers against each other, which so small a cell can exaggerate.", "band_edges_eV": {"HSE06": {"4H-SiC": {"valence": 0.0, "conduction": 3.13}, "amorphous SiO₂": {"valence": -2.17, "conduction": 5.31}}, "HISS": {"4H-SiC": {"valence": 0.0, "conduction": 3.67}, "amorphous SiO₂": {"valence": -2.51, "conduction": 6.03}}, "TASK": {"4H-SiC": {"valence": 0.0, "conduction": 2.96}, "amorphous SiO₂": {"valence": -1.95, "conduction": 6.55}}, "r²SCAN": {"4H-SiC": {"valence": 0.0, "conduction": 2.6}, "amorphous SiO₂": {"valence": -1.75, "conduction": 4.62}}, "G₀W₀ from HSE06, in the bulk crystal, on HSE06's scale, with no like correction to the defect's levels": {"known_error": "G₀W₀'s edges aren't shown to be better than the hybrids'. It has no vertex terms or vibrations, its gap of Si is 1.41 eV, or 26% over the 1.12 measured at room temperature, and a start from r²SCAN made seven crystals' gaps 6 to 15% narrower.", "4H-SiC": {"valence": -0.68, "conduction": 3.01}}}, "lowest held charges as the Fermi level rises through the gap of 4H-SiC": {"HSE06": ["0", "−1", "−2"], "HISS": ["0", "−1", "−2"], "TASK": ["0", "−1", "−2"], "r²SCAN": ["0", "−1", "−2"]}, "charge_transition_levels": [{"charges": "0/−1", "eV": {"HSE06": 2.04, "HISS": 2.4, "TASK": 0.87, "r²SCAN": 1.31}, "against 4H-SiC": {"in the gap": ["HSE06", "HISS", "TASK", "r²SCAN"]}, "in_HSE06": {"both_charges_can_be_the_lowest": true, "mass_weighted_distortion_angstrom_root_u": 12.6, "note": "The two charges differ in their bonds, so the distortion and any relaxation energy include that rebonding, which may have a barrier.", "from the edges of 4H-SiC, eV": {"over_valence": 2.04, "under_conduction": 1.1}, "from the edges of amorphous SiO₂, eV": {"over_valence": 4.2, "under_conduction": 3.27}, "eV in a cell of twice the area": 2.05}}, {"charges": "−1/−2", "eV": {"HSE06": 2.57, "HISS": 2.83, "TASK": 1.97, "r²SCAN": 2.09}, "against 4H-SiC": {"in the gap": ["HSE06", "HISS", "TASK", "r²SCAN"]}, "in_HSE06": {"both_charges_can_be_the_lowest": true, "mass_weighted_distortion_angstrom_root_u": 15.5, "note": "The two charges differ in their bonds, so the distortion and any relaxation energy include that rebonding, which may have a barrier.", "from the edges of 4H-SiC, eV": {"over_valence": 2.57, "under_conduction": 0.57}, "from the edges of amorphous SiO₂, eV": {"over_valence": 4.73, "under_conduction": 2.74}, "eV in a cell of twice the area": 2.51}}], "U = E(q+1) + E(q−1) − 2E(q), in eV, by q": {"−1": {"HSE06": 0.53, "HISS": 0.43, "TASK": 1.11, "r²SCAN": 0.78}}, "charge_states": [{"charge": "0", "formation_energy_eV": {"HSE06": 1.38, "HISS": 1.29, "r²SCAN": 1.37}, "in_HSE06": {"net_spin_moment_mu_B": 0, "atoms": [{"atom": "O283", "bonds_angstrom": {"Si192": 1.6, "Si202": 1.605}, "bond_angles_degrees": [152.2], "iao_charge": -0.92}, {"atom": "Si192", "bonds_angstrom": {"O227": 1.598, "O283": 1.6, "O223": 1.608, "O265": 1.646}, "bond_angles_degrees": [101.4, 108.1, 108.5, 109.5, 113.8, 115.7], "iao_charge": 1.86, "iao_charge_in_the_clean_stack": 1.85}, {"atom": "O240", "bonds_angstrom": {"O265": 1.441, "Si210": 1.657}, "bond_angles_degrees": [103.2], "iao_charge": -0.48, "iao_charge_in_the_clean_stack": -0.91}, {"atom": "Si202", "bonds_angstrom": {"O283": 1.605, "O221": 1.605, "O268": 1.607, "O243": 1.612}, "bond_angles_degrees": [107.6, 107.8, 108.8, 108.8, 111.2, 112.6], "iao_charge": 1.87, "iao_charge_in_the_clean_stack": 1.87}, {"atom": "O265", "bonds_angstrom": {"O240": 1.441, "Si192": 1.646}, "bond_angles_degrees": [110.8], "iao_charge": -0.5, "iao_charge_in_the_clean_stack": -0.92}], "new_bonds_angstrom": {"Si192–O283": 1.6, "Si202–O283": 1.6, "O240–O265": 1.44}, "broken_bonds_angstrom": {"Si192–O240": 2.54, "Si202–O265": 3.61}, "largest_move_of_a_host_atom_angstrom": {"within 5 Å": 1.95, "beyond": 0.42}, "included_correction_for_periodic_images_eV": 0.0, "near_atoms_angstrom": {"O283": [0.0, 0.0, 0.0], "Si192": [-1.13, 1.13, 0.06], "Si202": [0.5, -1.49, -0.33], "O265": [-2.26, 0.41, 1.02], "O221": [1.53, -1.43, -1.56], "O243": [1.17, -2.11, 1.0], "O223": [-0.51, 2.47, 0.69], "O268": [-0.72, -2.44, -0.75], "O227": [-1.81, 1.5, -1.34], "O269": [1.5, 3.05, -0.88], "O251": [1.26, 0.1, 3.34], "O282": [-1.1, -0.74, 3.35], "O190": [-0.09, 1.67, -3.23], "Si216": [0.47, 3.65, 0.23], "Si217": [2.88, -0.83, -2.18], "O240": [-3.32, 1.33, 1.34], "Si200": [-1.5, 2.22, -2.75], "Si210": [-4.42, 0.38, 2.14]}}, "change of HSE06's formation energy in a cell of twice the area, eV": -0.01, "higher_forms_without_the_electronic_search": {"HSE06": [{"eV_higher": 0.18, "net_spin_moment_mu_B": 0, "new_bonds_angstrom": {"Si202–O283": 1.65, "O265–O283": 1.44}, "broken_bonds_angstrom": {"Si202–O265": 2.48}}], "r²SCAN": [{"eV_higher": 0.13, "net_spin_moment_mu_B": 0, "new_bonds_angstrom": {"Si202–O283": 1.65, "O265–O283": 1.48}, "broken_bonds_angstrom": {"Si202–O265": 2.48}}, {"eV_higher": 0.27, "net_spin_moment_mu_B": 0, "new_bonds_angstrom": {"O190–O283": 1.46, "Si200–O283": 1.64}, "broken_bonds_angstrom": {"O190–Si200": 2.48}}, {"eV_higher": 0.31, "net_spin_moment_mu_B": 0, "new_bonds_angstrom": {"Si202–O283": 1.65, "O221–O283": 1.49}, "broken_bonds_angstrom": {"Si202–O221": 2.41}}, {"eV_higher": 0.92, "net_spin_moment_mu_B": 0, "new_bonds_angstrom": {"Si217–O283": 1.64, "O221–O283": 1.46}, "broken_bonds_angstrom": {"Si217–O221": 2.48}}]}}, {"charge": "−1", "formation_energy_eV": {"HSE06": 3.42, "HISS": 3.69, "r²SCAN": 2.69}, "in_HSE06": {"net_spin_moment_mu_B": 1, "atoms": [{"atom": "O283", "bonds_angstrom": {"Si202": 1.584, "Si217": 1.733}, "bond_angles_degrees": [135.1], "iao_charge": -0.89}, {"atom": "O221", "bonds_angstrom": {"Si217": 1.661}, "iao_charge": -0.57, "iao_charge_in_the_clean_stack": -0.92}, {"atom": "Si202", "bonds_angstrom": {"O283": 1.584, "O268": 1.619, "O265": 1.634, "O243": 1.64}, "bond_angles_degrees": [103.1, 105.8, 108.4, 109.4, 112.9, 116.8], "iao_charge": 1.83, "iao_charge_in_the_clean_stack": 1.87}], "new_bonds_angstrom": {"Si202–O283": 1.58, "Si217–O283": 1.73}, "broken_bonds_angstrom": {"Si202–O221": 2.84}, "largest_move_of_a_host_atom_angstrom": {"within 5 Å": 1.64, "beyond": 0.24}, "hirshfeld_spins": {"O221": 0.82}, "hyperfine_couplings_MHz": [{"atom": "O221", "isotope": "O-17", "isotropic": -41.9, "principal_values": [-312.6, 92.0, 94.8]}, {"atom": "Si217", "isotope": "Si-29", "isotropic": 45.4, "principal_values": [43.5, 46.0, 46.6]}, {"atom": "O283", "isotope": "O-17", "isotropic": -9.7, "principal_values": [-45.2, 8.0, 8.1]}, {"atom": "O236", "isotope": "O-17", "isotropic": -15.3, "principal_values": [-37.2, -4.4, -4.3]}], "included_correction_for_periodic_images_eV": 0.19, "near_atoms_angstrom": {"O265": [-0.75, -0.13, 0.52], "Si202": [0.29, -1.23, -0.1], "O283": [1.29, -0.48, -1.07], "Si192": [-1.6, 1.21, 0.31], "O243": [1.05, -2.02, 1.12], "O268": [-0.64, -2.39, -0.76], "O223": [-0.68, 2.49, 0.73], "O227": [-2.03, 1.48, -1.23], "O240": [-2.97, 1.09, 1.19], "Si217": [2.65, -0.95, -2.03], "O190": [-0.21, 1.6, -3.09], "O269": [1.36, 3.1, -0.87], "O251": [1.3, 0.16, 3.34], "O282": [-1.07, -0.72, 3.37], "Si216": [0.34, 3.63, 0.27], "O221": [1.91, -2.44, -2.09], "Si200": [-1.61, 2.19, -2.62]}}, "change of HSE06's formation energy in a cell of twice the area, eV": 0.01, "higher_forms_without_the_electronic_search": {"r²SCAN": [{"eV_higher": 0.41, "net_spin_moment_mu_B": 1, "new_bonds_angstrom": {"Si202–O283": 1.68}}, {"eV_higher": 0.52, "net_spin_moment_mu_B": 1, "new_bonds_angstrom": {"Si217–O283": 1.68}}, {"eV_higher": 0.89, "net_spin_moment_mu_B": 1, "new_bonds_angstrom": {"Si202–O283": 1.63, "Si207–O221": 1.72, "Si217–O283": 1.61}, "broken_bonds_angstrom": {"Si202–O221": 2.75, "Si217–O221": 3.31}}]}}, {"charge": "−2", "formation_energy_eV": {"HSE06": 5.98, "HISS": 6.52, "r²SCAN": 4.78}, "in_HSE06": {"net_spin_moment_mu_B": 0, "atoms": [{"atom": "O283", "bonds_angstrom": {"Si217": 1.609, "Si202": 1.612}, "bond_angles_degrees": [146.0], "iao_charge": -0.9}, {"atom": "Si194", "bonds_angstrom": {"O229": 1.588, "O221": 1.614, "O277": 1.627, "O234": 1.641}, "bond_angles_degrees": [99.7, 104.2, 109.9, 112.8, 114.4, 115.1], "iao_charge": 1.82, "iao_charge_in_the_clean_stack": 1.8}, {"atom": "O222", "bonds_angstrom": {"Si177": 1.539}, "iao_charge": -1.0, "iao_charge_in_the_clean_stack": -0.9}, {"atom": "Si202", "bonds_angstrom": {"O268": 1.609, "O283": 1.612, "O243": 1.614, "O265": 1.624}, "bond_angles_degrees": [107.0, 107.5, 108.3, 109.4, 111.6, 112.9], "iao_charge": 1.87, "iao_charge_in_the_clean_stack": 1.87}, {"atom": "O221", "bonds_angstrom": {"Si217": 1.59, "Si194": 1.614}, "bond_angles_degrees": [162.6], "iao_charge": -0.94, "iao_charge_in_the_clean_stack": -0.92}, {"atom": "Si217", "bonds_angstrom": {"O221": 1.59, "O283": 1.609, "O236": 1.617, "O267": 1.644}, "bond_angles_degrees": [105.4, 107.0, 107.9, 108.6, 109.9, 117.9], "iao_charge": 1.84, "iao_charge_in_the_clean_stack": 1.85}, {"atom": "O239", "bonds_angstrom": {"Si197": 1.532}, "iao_charge": -1.05, "iao_charge_in_the_clean_stack": -0.92}], "new_bonds_angstrom": {"Si194–O221": 1.61, "Si202–O283": 1.61, "Si217–O283": 1.61}, "broken_bonds_angstrom": {"Si194–O222": 2.82, "Si202–O221": 3.47, "Si217–O239": 3.9}, "largest_move_of_a_host_atom_angstrom": {"within 5 Å": 2.44, "beyond": 0.58}, "localised_orbitals": [{"eV": 1.64, "spin": "both", "filling": 1.0, "share_on_the_near_atoms": 0.9, "largest_shares": {"O239": 0.84}}, {"eV": 1.74, "spin": "both", "filling": 1.0, "share_on_the_near_atoms": 0.89, "largest_shares": {"O239": 0.81}}], "included_correction_for_periodic_images_eV": 0.76, "near_atoms_angstrom": {"O265": [-0.54, -0.06, 0.3], "Si202": [0.29, -1.35, -0.23], "Si192": [-1.5, 1.24, 0.36], "O283": [1.45, -0.95, -1.28], "O243": [0.95, -2.08, 1.05], "O268": [-0.77, -2.37, -0.87], "O223": [-0.57, 2.5, 0.77], "O227": [-2.17, 1.57, -1.06], "O240": [-2.68, 1.14, 1.46], "O190": [-0.32, 1.48, -2.96], "O269": [1.3, 3.14, -0.92], "O282": [-0.99, -0.75, 3.36], "Si217": [1.98, -1.09, -2.79], "O251": [1.36, 0.15, 3.34], "Si200": [-1.71, 2.15, -2.51], "Si216": [0.35, 3.7, 0.27], "O239": [3.75, -0.87, 0.67], "O267": [2.29, 0.43, -3.35], "O221": [0.8, -1.74, -3.64], "O229": [-1.57, -2.31, -3.4], "O236": [3.33, -1.93, -3.05], "Si194": [-0.52, -1.94, -4.54], "Si197": [5.13, -0.55, 0.09], "O234": [-0.89, -0.6, -5.42], "O277": [-0.15, -3.17, -5.54], "O222": [-3.09, -2.63, -5.46], "Si177": [-3.16, -2.58, -7.0]}}, "change of HSE06's formation energy in a cell of twice the area, eV": -0.04, "higher_forms_without_the_electronic_search": {"r²SCAN": [{"eV_higher": 0.22, "net_spin_moment_mu_B": 0, "new_bonds_angstrom": {"Si202–O283": 1.66, "Si217–O283": 1.73}}, {"eV_higher": 0.72, "net_spin_moment_mu_B": 0, "new_bonds_angstrom": {"Si202–O283": 1.68, "Si207–O283": 1.74}}]}}], "to_add_to_HSE06's_formation_energies_eV": {"with O from amorphous SiO₂ that is in equilibrium with the element Si": 4.29}, "charges_tried_and_not_held": {"HSE06": {"+1": "a hole lay in the stack's own filled states, wholly or in part"}, "r²SCAN": {"+1": "a hole lay in the stack's own filled states, wholly or in part"}}, "agreement_of_the_functionals": {"formation_energies_of_one_sign": "3 of 3"}, "run_times": ["r²SCAN relaxation in our DFT code, 21 runs (282 to 283 atoms): 48 to 683 s each on 16 vCPUs (AMD EPYC, AMD EPYC 9755, AMD EPYC 9R45, Intel Xeon, Intel Xeon 6975P-C).", "search of the defect's forms with the learned potential PET-MAD, 2 runs (283 atoms): 513 to 604 s each on 16 vCPUs (AMD EPYC).", "r²SCAN single point with a search for lower states in our DFT code, 5 runs (282 to 283 atoms): 100 to 1,011 s each on 16 vCPUs (AMD EPYC, Intel Xeon).", "r²SCAN rough single points on the proposed forms in our DFT code, 6 runs (283 atoms): 77 to 165 s each on 16 vCPUs (AMD EPYC, Intel Xeon 6975P-C, Intel Xeon Platinum 8488C).", "relaxations with a learned potential, and not DFT, 6 runs (283 atoms): 8 to 17 s each on one shared H100.", "HSE06 relaxation in our DFT code, 6 runs (282 to 283 atoms): 221 to 1,316 s each on 16 vCPUs (AMD EPYC, Intel Xeon).", "HSE06 single point with a search for lower states in our DFT code (282 atoms): 29 s on one H200.", "HSE06 single point with a search for lower states in our DFT code, 4 runs (283 atoms): 511 to 3,090 s each on 32 vCPUs (AMD EPYC, Intel Xeon).", "HISS single point with a search for lower states in our DFT code, 3 runs (283 atoms): 500 to 565 s each on 32 vCPUs (AMD EPYC).", "HISS single point with a search for lower states in our DFT code (282 atoms): 53 s on one H200.", "TASK single point with a search for lower states in our DFT code, 4 runs (282 to 283 atoms): 84 to 350 s each on 16 vCPUs (AMD EPYC, Intel Xeon).", "HSE06 relaxation in our DFT code (564 atoms): 32 s on one H200.", "HSE06 relaxation in our DFT code, 3 runs (565 atoms): 35 to 60 s each on one H100."]}